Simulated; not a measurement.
{"material": "amorphous Si₆₀La₂₄Al₁₆ oxide", "nominal_atomic_percent": {"Al": 5.71, "La": 8.57, "O": 64.29, "Si": 21.43}, "how_its_cells_were_made": "The learned potential PET-MAD-S 1.6 cooled 6 melts of about 98 atoms (starting temperature 3800 to 4400 K) at 84 to 96 K/ps, with its pressure corrected to DFT's, to 45% of their starting temperature, and then to 300 K in a few ps. VASP, in r²SCAN+rVV10 without spin, then relaxed each glass's atoms and volume at 0 K. Springs kept the hot anions from pairing. So fast a quench leaves more disorder than a real glass has, and the composition may really crystallise or unmix.", "cell": "Number 6 of 6. One cell's values scatter about the glass's.", "atoms_in_the_cell": {"Al": 6, "La": 8, "O": 63, "Si": 21}, "structure": {"method": "A learned potential's quench, last relaxed in r²SCAN+rVV10 by our DFT code.", "cubic_cell_side_angstrom": 11.011, "positions_angstrom": {"Al": [[9.72, 0.06, 10.62], [2.92, 4.99, 1.62], [2.14, 7.12, 10.67], [10.93, 8.21, 1.33], [3.0, 6.29, 5.25], [4.07, 8.65, 5.82]], "La": [[5.82, 7.31, 0.25], [8.41, 1.45, 5.57], [1.76, 1.95, 0.87], [1.68, 10.13, 9.4], [2.77, 3.36, 7.91], [6.73, 9.25, 8.22], [6.09, 3.37, 1.9], [2.77, 9.01, 2.82]], "O": [[4.9, 9.35, 1.99], [1.15, 0.92, 5.2], [5.11, 0.62, 3.48], [5.72, 0.64, 1.04], [10.08, 9.42, 10.09], [1.2, 3.3, 9.88], [7.29, 10.16, 2.65], [1.08, 3.67, 6.41], [9.68, 3.04, 7.25], [2.94, 9.96, 5.38], [5.53, 9.18, 6.48], [3.41, 4.64, 5.6], [3.39, 5.41, 8.7], [9.98, 0.74, 3.69], [9.9, 7.17, 0.42], [5.32, 9.74, 10.15], [10.21, 8.08, 6.42], [3.81, 7.66, 4.39], [10.75, 5.41, 3.19], [7.68, 2.84, 10.68], [8.67, 8.82, 4.39], [1.31, 4.36, 1.13], [7.74, 8.13, 10.15], [7.84, 2.0, 3.13], [3.65, 1.47, 5.52], [5.41, 3.11, 4.56], [5.32, 7.28, 8.87], [0.14, 9.65, 4.6], [9.73, 9.29, 2.01], [0.95, 5.99, 10.16], [8.28, 4.72, 8.93], [9.2, 10.49, 6.34], [2.82, 7.94, 9.26], [6.31, 0.89, 5.79], [1.42, 0.08, 2.68], [9.92, 4.34, 10.89], [8.26, 0.39, 9.63], [7.24, 5.26, 0.29], [3.41, 6.46, 0.71], [7.8, 6.28, 4.55], [1.26, 6.56, 5.14], [10.2, 2.89, 2.33], [8.35, 4.72, 2.7], [7.67, 4.32, 6.38], [9.8, 7.18, 8.8], [7.47, 2.32, 8.09], [2.3, 0.47, 7.57], [2.47, 5.6, 3.21], [7.7, 7.54, 2.3], [5.93, 5.64, 2.59], [0.82, 7.6, 2.72], [5.71, 1.29, 9.63], [3.85, 3.51, 1.47], [1.45, 8.59, 0.46], [4.99, 3.35, 7.18], [9.85, 3.65, 4.81], [10.13, 5.5, 6.74], [7.89, 6.9, 7.03], [3.36, 0.5, 10.71], [3.44, 7.29, 6.82], [5.65, 5.64, 5.83], [0.39, 0.62, 10.51], [9.2, 0.79, 1.09]], "Si": [[9.22, 1.55, 2.45], [10.6, 4.03, 6.26], [8.34, 4.39, 10.53], [5.78, 10.65, 2.35], [9.79, 4.17, 3.26], [9.55, 6.9, 7.26], [4.91, 4.15, 5.83], [8.26, 3.68, 7.74], [7.23, 5.84, 5.97], [0.46, 0.11, 3.98], [1.03, 6.26, 3.6], [3.81, 6.91, 8.39], [9.34, 7.95, 10.16], [7.29, 1.67, 9.57], [7.41, 6.07, 3.0], [4.96, 0.21, 10.63], [5.14, 1.48, 4.9], [2.5, 0.4, 5.98], [8.39, 8.96, 2.81], [9.8, 9.29, 5.45], [0.55, 4.55, 10.69]]}}, "density": {"method": "The volume that VASP's r²SCAN+rVV10 gave after the learned potential's quench.", "known_error": "It was 4% from the measured density (root mean square) in 45 oxide glasses and dense films.", "g_per_cm3": 3.57}, "thermal_conductivity": {"method": "Calculated by the harmonic theory of Allen and Feldman, in r²SCAN+rVV10 without spin, by our plane-wave PAW DFT code. That relaxed the cell's atoms again at its volume, to 0.003 eV/Å, and found its force constants by perturbation theory, at 500 eV and Γ. They were interpolated to 4×4×4 wavevectors, with the long-ranged forces of the Born charges. A mode's diffusivity sums its couplings to the others by the heat flux, and we gave that sum's delta function a Gaussian's standard deviation of 1.4 meV, which is four spacings of the lower half of the modes. The modes have Bose–Einstein statistics, and the structure is frozen at every temperature. Anharmonicity, the long free paths of sound waves, any electrons' heat and a film's interfaces are left out.", "known_error": "It usually reads low, and it failed its check on films. For about 55 bulk oxide glasses at room temperature, it gave a median 0.8 of the measured value, and 0.65 to 1.1 for eight in ten. About a quarter of those were measured as diffusivities, which we multiplied by our own heat capacities. For 19 oxide and nitride films the median was 0.8 too, but that range was 0.5 to 1.6, and it predicted the changes between one laboratory's films no better than assuming none. In–Zn and In–Ga–Zn oxides read 0.45 to 0.75, and no oxide of Hf or Zr could be checked. Other temperatures are nearly unchecked, and the cold values can be much lower still, as Si₃N₄'s was at 100 K.", "at_300_k_w_per_m_k": 0.744, "along_x_y_and_z_at_300_k_w_per_m_k": [0.692, 0.801, 0.739], "by_temperature_w_per_m_k": {"100 K": 0.372, "150 K": 0.515, "200 K": 0.616, "250 K": 0.689, "300 K": 0.744, "400 K": 0.818, "500 K": 0.864, "600 K": 0.894}}, "dielectric_response": {"method": "Perturbation theory in r²SCAN+rVV10 by our DFT code, on a shifted 2×2×2 mesh, with the ions' part from the harmonic modes at Γ. One soft mode can dominate that part in a cell.", "known_error": "These weren't themselves checked against measurements. In 356 oxide cells both constants were a median 2% above those of a method in VASP, whose static constant erred by about 25% against measured oxides. That one was 1.6 to 1.8 times too high for five of nine films with much La or Zr, and only 0.4 to 0.6 of the four highest measured constants, those of Nb₂O₅, SrTa₂O₆, LaLuO₃ and a bismuth borate.", "electronic_dielectric_constant": 2.8, "static_dielectric_constant": 8.98, "mean_born_charges_e": {"Al": 2.7, "La": 3.88, "O": -1.84, "Si": 3.27}}, "run_times": ["r²SCAN+rVV10 relaxation, perturbation theory with a field and Allen–Feldman sums in our DFT code (98 atoms): 359 s on 16 vCPUs (AMD EPYC)."]}